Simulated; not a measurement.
{"formula": "C2H8Cl6CuNZr", "space_group": "P2_1/c", "property": "band gap", "method": {"name": "HSE06, without phonons or spin–orbit coupling, but for the values that name the coupling", "program": "dft", "known_error": "In our tests on nine compounds of Cu with an early transition metal, HSE06 was usually too wide, by 0.3 eV on average, and in two such oxides of Ag it was within 0.25."}, "notes": ["The remaining notes are on the crystal's structure and ground state.", "r²SCAN binds monovalent Cu in halides too weakly against divalent Cu and the metal, by 0.3 to 0.5 eV for each Cu atom in our tests against measurement. So it makes the real CuCl, CuBr and CuI unstable, and halides with less Cu too stable."], "values": {"band_gap_eV": 3.66, "gap_type": "direct", "valence_top_at": "Γ", "conduction_bottom_at": "Γ", "least_direct_gap_eV": 3.66, "band_gap_with_spin_orbit_eV": 3.63}, "structure": {"cell": {"a": 10.099, "b": 9.415, "c": 12.44, "beta": 109.29}, "sites": [["N", "4e", 0.1695, 0.1893, 0.3027], ["H", "4e", 0.0954, 0.2317, 0.7793], ["H", "4e", 0.115, 0.0957, 0.2973], ["H", "4e", 0.1742, 0.1675, 0.136], ["H", "4e", 0.1959, 0.2021, 0.477], ["H", "4e", 0.3006, 0.2114, 0.7246], ["H", "4e", 0.3382, 0.1236, 0.4437], ["H", "4e", 0.3251, 0.1012, 0.2448], ["H", "4e", 0.313, 0.1887, 0.9313], ["Cu", "4e", 0.2411, 0.6975, 0.232], ["Zr", "4e", 0.2532, 0.7427, 0.5009], ["C", "4e", 0.2484, 0.1866, 0.2207], ["C", "4e", 0.2612, 0.2087, 0.423], ["Cl", "4e", 0.0547, 0.5992, 0.8969], ["Cl", "4e", 0.094, 0.6516, 0.6056], ["Cl", "4e", 0.1495, 0.5615, 0.3441], ["Cl", "4e", 0.3576, 0.5674, 0.1416], ["Cl", "4e", 0.3915, 0.6649, 0.8826], ["Cl", "4e", 0.4294, 0.5737, 0.5988]], "relaxed_in": "r²SCAN+rVV10", "starting_structure": "a measured one from the Crystallography Open Database"}, "ground_state": {"method": "r²SCAN+rVV10", "program": "dft", "energy_above_hull_meV_per_atom": 39, "band_gap_eV": 2.41, "magnetic_order": "none"}, "notes_on_the_results": {"notes": ["The gap with spin–orbit coupling is HSE06's, less the 0.03 eV that the coupling takes from the gap in r²SCAN on this structure."]}, "run_times": {"this_property": ["HSE06 single point with band energies (76 atoms, 6 k-points, bands at 6 k-points): 57 s on 32 vCPUs (AMD EPYC).", "r²SCAN single point, 2 runs (76 atoms): 14 s (12 k-points) and 22 s (36 k-points) on 16 vCPUs.", "r²SCAN single point with band energies, 3 runs (76 atoms, 12 k-points): from 20 s (bands at 18 k-points) to 38 s (bands at 49 k-points) on 16 vCPUs (AMD EPYC), summing to 90 s.", "r²SCAN+SOC single point with band energies (76 atoms, 12 k-points, with a search for the band edges over many further k-points): 74 s on 16 vCPUs (AMD EPYC).", "Together these used 84 vCPU-minutes.", "Of these, the runs added for a study of the band edges with spin–orbit coupling (methods run: r²SCAN, r²SCAN+SOC) used 53 vCPU-minutes.", "A calculation may also rest on runs that weren't added for it."]}}